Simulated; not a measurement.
{"formula": "C7H12NO5P", "space_group": "P-1", "property": "Bader charges", "method": {"name": "r²SCAN+rVV10, with Bader's analysis of the density", "program": "our DFT code", "known_error": "In our tests on over 100 crystals, our DFT code's and VASP's mean charges of an element differed by 0.01 e in the median, and by about 0.3 e at most, in perchlorates, where our DFT code's match a calculation with all the electrons."}, "notes": ["Sites are numbered by element in the order of the structure's list, and are given only where an element's atoms differ by 0.05 e or more.", "A Bader charge is not an oxidation state: in a salt it's usually smaller, and in an alloy it also counts how the atoms share the space.", "Our own script averages the atoms' charges, and gives any maximum of the density on a bond between two like atoms of a non-metal or metalloid to those atoms.", "The remaining notes are on the crystal's structure and ground state.", "In a crystal of molecules, the gap in r²SCAN+rVV10 was typically 35 to 45% narrower than by G₀W₀ in our tests."], "caution": "The crystal's structure or ground state is in some doubt; see the notes after the results.", "values": {"mean_charges_e": {"C": 0.17, "H": 0.28, "P": 3.87, "O": -1.44, "N": -1.2}, "charges_of_unlike_sites_e": {"C1": -0.02, "C2": 0.55, "C3": -0.02, "C4": 0.27, "C5": -0.01, "C6": 0.01, "C7": 0.43, "H1": 0.08, "H2": 0.65, "H3": 0.5, "H4": 0.53, "H5": 0.06, "H6": 0.05, "H7": 0.07, "H8": 0.52, "H9": 0.08, "H10": 0.08, "H11": 0.66, "H12": 0.04, "O1": -1.47, "O2": -1.16, "O3": -1.54, "O4": -1.54, "O5": -1.47}, "mean_basin_volumes_Å3": {"C": 10.4, "H": 4.5, "P": 2.9, "O": 16.3, "N": 12.8}}, "structure": {"cell": {"a": 5.094, "b": 9.493, "c": 10.241, "alpha": 111.34, "beta": 103.41, "gamma": 88.11}, "sites": [["C", "2i", 0.0269, 0.2246, 0.4387], ["C", "2i", 0.0699, 0.7057, 0.3274], ["C", "2i", 0.1206, 0.8004, 0.4722], ["C", "2i", 0.1293, 0.4119, 0.7241], ["C", "2i", 0.223, 0.3426, 0.4912], ["C", "2i", 0.2738, 0.4377, 0.6356], ["C", "2i", 0.3805, 0.8451, 0.2737], ["H", "2i", 0.0134, 0.8499, 0.6734], ["H", "2i", 0.1209, 0.9005, 0.9141], ["H", "2i", 0.0211, 0.5652, 0.9029], ["H", "2i", 0.2265, 0.4346, 0.9382], ["H", "2i", 0.2732, 0.8925, 0.5157], ["H", "2i", 0.2734, 0.9494, 0.3033], ["H", "2i", 0.337, 0.3588, 0.4204], ["H", "2i", 0.3505, 0.5794, 0.9048], ["H", "2i", 0.461, 0.8335, 0.1812], ["H", "2i", 0.4261, 0.5306, 0.6812], ["H", "2i", 0.4596, 0.9331, 0.8531], ["H", "2i", 0.5452, 0.8454, 0.3638], ["P", "2i", 0.2344, 0.1834, 0.0462], ["O", "2i", -0.0567, 0.1937, 0.0768], ["O", "2i", 0.1967, 0.7164, 0.2287], ["O", "2i", 0.2383, 0.0519, 0.9075], ["O", "2i", 0.3046, 0.3394, 0.0515], ["O", "2i", 0.4214, 0.1523, 0.178], ["N", "2i", 0.1858, 0.5041, 0.8771]], "relaxed_in": "r²SCAN+rVV10", "starting_structure": "a measured one from the Crystallography Open Database"}, "ground_state": {"method": "r²SCAN+rVV10", "program": "our DFT code", "energy_above_hull_meV_per_atom": 138, "magnetic_order": "none"}, "notes_on_the_results": {"notes": ["The remaining notes are on the crystal's structure and ground state.", "The crystal's relaxation moved far from the starting structure.", "Its volume ends 8% smaller and its cell's a ends 10% shorter than in the measured structure from which it began. The calculation leaves out thermal and zero-point expansion."]}, "run_times": {"this_property": ["Our DFT code, r²SCAN+rVV10 single point with Bader charges (52 atoms, 112 k-points): 47 s on 16 vCPUs (Intel Xeon)."]}}